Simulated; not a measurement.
{"material": "amorphous Pr₀.₉Hf₀.₁O₁.₅₅ on InGaAs₂", "family": "amorphous insulators on silicon, germanium and other cubic channels", "design": {"channel": "InGaAs2", "host": "Pr", "guest": "Hf", "share": 0.1, "nitrogen": 0}, "what": "one periodic stack of amorphous Pr₀.₉Hf₀.₁O₁.₅₅ and InGaAs₂(001), with two interfaces", "formula": "Ga24Hf5In24Pr46As40O91", "method": "A stack is periodic, with two abrupt interfaces on InGaAs₂(001), and has no native oxide, interlayer, hydrogen or fixed charge. Both of the channel's faces end in Ga and In. The insulator has just enough extra anions to take the electrons of the faces' cut bonds. The channel is an unstrained, ordered cell of eight atoms, and not a random alloy. The insulator was melted and quenched between the faces by the learned potential PET-MAD, with every mass set to 25 u, under restraints that keep the channel whole, its back bonds free of anions, the anions apart and the film unpolarised. Then r²SCAN relaxed it for up to about eight steps at one k-point, with the channel's inner planes held, and lined up the two sides by the potentials at their atoms. The insulator's edges are medians over 6 cells of the glass alone, which PET-MAD quenched and r²SCAN relaxed. They are from PBE0 with 1/ε∞ of exact exchange, in one snapshot of PET-MAD's zero-point and 300 K vibrations. The channel's edges are HSE06's at r²SCAN's lattice, with the valence edge raised as spin–orbit coupling raises r²SCAN's. The code is our DFT code, but for the channel's lattice and spin–orbit shift and the glass's ε∞, which are VASP's.", "check_against_measurements": {"summary": "This method failed its check, against internal photoemission from one group on 12 channels and photoemission from seven groups on silicon. Between channels, a change in the insulator's conduction edge over the channel's valence edge was 0.68 eV off (root mean square), where 0.5 was allowed and predicting no change gives 0.70. A change of insulator was 0.69 eV off for electrons, against 0.64, and 0.87 for holes, against 0.92. Without silica, both were about twice as far off as predicting no change. Against internal photoemission, the conduction edges of insulators other than silica lay 0.5 eV too low on silicon, on average, and 0.5 eV too high on germanium. Barriers for holes were 0.7 eV too high on average, and Al₂O₃'s and HfO₂'s on silicon 0.9 to 2.3 eV too high. Nine of the alloy channels weren't compared, SiGe among them. The channel's gap, which the barrier for electrons subtracts, is unchecked, as are the density, the permittivity and the bonds.", "properties": {}}, "known_limit": "Where our DFT code holds a lanthanide's 4f shell in the core, it uses pslibrary's PAW files with an added f projector. That projector was set by agreement with VASP, so a repeat in VASP isn't wholly independent.", "caveats": ["The potential feels no long-range field, and it sets where the ions near the interface end up, and so the interface's dipole. Melting eight pairs again in r²SCAN moved their mean barriers by up to 0.7 eV, and the standard errors leave that out.", "A stack has a gap if r²SCAN gives it over 0.3 eV at its one k-point. The others are averaged in, and the mean is unsound if they are the majority.", "The learned potential treated Pr as La. DFT has Pr with its 4f shell in the core, so the edges leave out any 4f levels.", "By our own rule, a cell is partly crystallised if its cations' strongest Bragg peak is over half a perfect crystal's. Glassy ones have 0.15 to 0.4 of it, and some lie between.", "The hybrid's gaps of these glasses can miss those of real films by about 2 eV either way. Silica's is 9.9 eV against a measured 8.9 (Afanas'ev and Stesmans, 2000)."], "this_stack": {"electron_barrier_ev": 2.235, "hole_barrier_ev": 2.087, "r2scan_gap_at_one_k_point_ev": 1.462}, "mean_of_all_stacks": {"electron_barrier_ev": 2.492, "hole_barrier_ev": 1.83, "percent_with_a_gap": 100.0}, "partly_crystallised": false, "strongest_bragg_peak_of_the_cations": 0.299, "mean_atom_of_the_channel_faces": {"bonds_to_insulator_anions": 2.0, "bonds_to_insulator_cations": 0.0, "bonds_along_the_face": 0.0, "share_with_under_four_bonds": 0.0}, "largest_force_left_ev_angstrom": 0.073, "quench_ps": 13.8, "structure_from_learned_potential": {"lattice_angstrom": [[11.782, 0.0, 0.0], [0.0, 11.782, 0.0], [0.0, 0.0, 34.434]], "sites_fractional": [["Ga", 0.0079, 0.0223, 0.4257], ["In", 0.239, 0.2192, 0.4218], ["Ga", 0.0267, 0.4992, 0.4302], ["In", 0.227, 0.7496, 0.4299], ["Ga", 0.5423, 0.9841, 0.4251], ["In", 0.7251, 0.2201, 0.4233], ["Ga", 0.5325, 0.5236, 0.4312], ["In", 0.7528, 0.715, 0.4357], ["As", 0.1174, 0.3662, 0.3838], ["As", 0.4019, 0.1126, 0.3871], ["As", 0.1117, 0.8817, 0.3849], ["As", 0.3845, 0.629, 0.391], ["As", 0.6159, 0.379, 0.3856], ["As", 0.8844, 0.1282, 0.3817], ["As", 0.6436, 0.8563, 0.3844], ["As", 0.8944, 0.6152, 0.3885], ["Ga", 0.9994, 0.2524, 0.3403], ["In", 0.254, 0.001, 0.3422], ["Ga", 0.9997, 0.7502, 0.3427], ["In", 0.2532, 0.5031, 0.344], ["Ga", 0.4985, 0.2508, 0.3423], ["In", 0.7528, 0.999, 0.3405], ["Ga", 0.5012, 0.7477, 0.3442], ["In", 0.7539, 0.5011, 0.3421], ["As", 0.1151, 0.125, 0.2994], ["As", 0.385, 0.375, 0.2994], ["As", 0.1151, 0.625, 0.2994], ["As", 0.385, 0.875, 0.2994], ["As", 0.6151, 0.125, 0.2994], ["As", 0.885, 0.375, 0.2994], ["As", 0.6151, 0.625, 0.2994], ["As", 0.885, 0.875, 0.2994], ["Ga", 0.0, 0.0, 0.2566], ["In", 0.25, 0.25, 0.2566], ["Ga", 0.0, 0.5, 0.2566], ["In", 0.25, 0.75, 0.2566], ["Ga", 0.5, 0.0, 0.2566], ["In", 0.75, 0.25, 0.2566], ["Ga", 0.5, 0.5, 0.2566], ["In", 0.75, 0.75, 0.2566], ["As", 0.1151, 0.375, 0.2138], ["As", 0.385, 0.125, 0.2138], ["As", 0.1151, 0.875, 0.2138], ["As", 0.385, 0.625, 0.2138], ["As", 0.6151, 0.375, 0.2138], ["As", 0.885, 0.125, 0.2138], ["As", 0.6151, 0.875, 0.2138], ["As", 0.885, 0.625, 0.2138], ["Ga", 0.0, 0.25, 0.1711], ["In", 0.25, 0.0, 0.1711], ["Ga", 0.0, 0.75, 0.1711], ["In", 0.25, 0.5, 0.1711], ["Ga", 0.5, 0.25, 0.1711], ["In", 0.75, 0.0, 0.1711], ["Ga", 0.5, 0.75, 0.1711], ["In", 0.75, 0.5, 0.1711], ["As", 0.1151, 0.125, 0.1283], ["As", 0.385, 0.375, 0.1283], ["As", 0.1151, 0.625, 0.1283], ["As", 0.385, 0.875, 0.1283], ["As", 0.6151, 0.125, 0.1283], ["As", 0.885, 0.375, 0.1283], ["As", 0.6151, 0.625, 0.1283], ["As", 0.885, 0.875, 0.1283], ["Ga", 0.9949, 0.0034, 0.0824], ["In", 0.2454, 0.2535, 0.0865], ["Ga", 0.9967, 0.5026, 0.0869], ["In", 0.2397, 0.7643, 0.0843], ["Ga", 0.5001, 0.0016, 0.087], ["In", 0.7558, 0.2439, 0.0842], ["Ga", 0.5022, 0.4986, 0.0881], ["In", 0.7556, 0.7508, 0.0836], ["As", 0.1175, 0.3892, 0.0443], ["As", 0.3701, 0.118, 0.0438], ["As", 0.1017, 0.8771, 0.0348], ["As", 0.3981, 0.6403, 0.0515], ["As", 0.6056, 0.3638, 0.0436], ["As", 0.8975, 0.1438, 0.0348], ["As", 0.6287, 0.8968, 0.0435], ["As", 0.8993, 0.6232, 0.0392], ["Ga", 0.0267, 0.2824, 0.9918], ["In", 0.2028, 0.0451, 0.9977], ["Ga", 0.0561, 0.6996, 0.9916], ["In", 0.2683, 0.5179, 0.011], ["Ga", 0.4498, 0.2717, 0.0056], ["In", 0.7715, 0.0021, 0.9952], ["Ga", 0.5252, 0.7477, 0.0098], ["In", 0.73, 0.5109, 0.0087], ["O", 0.5224, 0.024, 0.7219], ["O", 0.4431, 0.8178, 0.7566], ["O", 0.2534, 0.3134, 0.4724], ["O", 0.7583, 0.8676, 0.6398], ["O", 0.1961, 0.7961, 0.4885], ["Pr", 0.6528, 0.2734, 0.9348], ["O", 0.9657, 0.3666, 0.9513], ["O", 0.0154, 0.6433, 0.9438], ["O", 0.6417, 0.3927, 0.634], ["O", 0.7863, 0.5509, 0.6996], ["O", 0.745, 0.0047, 0.7457], ["Pr", 0.0713, 0.2649, 0.4989], ["Pr", 0.6242, 0.9344, 0.5918], ["O", 0.8317, 0.6673, 0.5935], ["O", 0.563, 0.3793, 0.7829], ["Pr", 0.1591, 0.3989, 0.6141], ["O", 0.9973, 0.2819, 0.6255], ["Pr", 0.4686, 0.1418, 0.848], ["O", 0.4361, 0.5397, 0.7258], ["Pr", 0.1355, 0.6172, 0.5112], ["O", 0.7741, 0.2573, 0.8846], ["O", 0.9032, 0.9039, 0.839], ["O", 0.9911, 0.4495, 0.4806], ["O", 0.4442, 0.8993, 0.5491], ["Pr", 0.9066, 0.3594, 0.7586], ["Pr", 0.1697, 0.0169, 0.8899], ["Pr", 0.2965, 0.2975, 0.9277], ["Pr", 0.7649, 0.4357, 0.4954], ["O", 0.4457, 0.1198, 0.6046], ["O", 0.9257, 0.485, 0.8761], ["O", 0.9913, 0.7275, 0.6878], ["O", 0.7906, 0.5278, 0.7902], ["Pr", 0.4761, 0.9856, 0.9448], ["Pr", 0.799, 0.0728, 0.5052], ["O", 0.1432, 0.8311, 0.8701], ["O", 0.9814, 0.6949, 0.8148], ["O", 0.2363, 0.6245, 0.837], ["O", 0.6312, 0.0739, 0.5421], ["O", 0.4941, 0.2708, 0.6982], ["O", 0.2761, 0.0752, 0.5452], ["Pr", 0.9638, 0.2711, 0.8885], ["Pr", 0.0009, 0.7464, 0.6144], ["O", 0.2673, 0.1882, 0.8694], ["O", 0.2512, 0.4147, 0.7954], ["O", 0.9994, 0.0359, 0.6697], ["O", 0.2636, 0.175, 0.7283], ["O", 0.3649, 0.3684, 0.6038], ["O", 0.1996, 0.8407, 0.7779], ["O", 0.4637, 0.9075, 0.6368], ["Pr", 0.1151, 0.5518, 0.6944], ["O", 0.8463, 0.9074, 0.5449], ["Pr", 0.0282, 0.1017, 0.6026], ["Pr", 0.7089, 0.6769, 0.6531], ["O", 0.9742, 0.8774, 0.7608], ["O", 0.4266, 0.9754, 0.8796], ["O", 0.5377, 0.9843, 0.8026], ["Pr", 0.2308, 0.6717, 0.9073], ["O", 0.6436, 0.7676, 0.5462], ["O", 0.238, 0.708, 0.7055], ["Hf", 0.3226, 0.215, 0.5781], ["O", 0.1129, 0.1176, 0.4507], ["Pr", 0.3005, 0.6669, 0.7718], ["Pr", 0.6996, 0.3865, 0.8357], ["Pr", 0.6193, 0.2483, 0.5852], ["O", 0.7839, 0.2446, 0.706], ["O", 0.8038, 0.6656, 0.9107], ["Pr", 0.0807, 0.5169, 0.8244], ["Pr", 0.3739, 0.352, 0.747], ["Pr", 0.5044, 0.8133, 0.8423], ["O", 0.0346, 0.5462, 0.7567], ["O", 0.5273, 0.3164, 0.8797], ["O", 0.6337, 0.5558, 0.8603], ["O", 0.9933, 0.3815, 0.6989], ["O", 0.1425, 0.1968, 0.9685], ["Pr", 0.3113, 0.9407, 0.5943], ["Pr", 0.1029, 0.215, 0.6929], ["Pr", 0.4658, 0.4497, 0.6569], ["Pr", 0.6027, 0.5832, 0.7604], ["O", 0.2932, 0.9499, 0.6971], ["O", 0.4237, 0.6678, 0.8899], ["Hf", 0.8119, 0.7429, 0.5415], ["O", 0.2172, 0.1568, 0.624], ["O", 0.6272, 0.642, 0.9922], ["Pr", 0.458, 0.063, 0.509], ["Pr", 0.6077, 0.6576, 0.924], ["O", 0.675, 0.7703, 0.7925], ["Pr", 0.4798, 0.746, 0.5063], ["O", 0.5939, 0.6551, 0.4522], ["O", 0.1091, 0.9096, 0.5905], ["O", 0.279, 0.9983, 0.9466], ["O", 0.4713, 0.9092, 0.4655], ["O", 0.1002, 0.5824, 0.6222], ["Pr", 0.379, 0.4121, 0.5095], ["Pr", 0.4065, 0.105, 0.6726], ["Pr", 0.4127, 0.5, 0.8517], ["O", 0.1372, 0.6011, 0.4451], ["Pr", 0.8974, 0.0528, 0.7892], ["O", 0.3344, 0.6019, 0.5195], ["O", 0.2057, 0.6565, 0.9801], ["O", 0.6344, 0.7723, 0.7123], ["O", 0.4643, 0.6304, 0.8055], ["Pr", 0.8, 0.025, 0.6758], ["O", 0.9876, 0.1153, 0.5355], ["O", 0.2378, 0.3974, 0.6794], ["O", 0.7404, 0.465, 0.9489], ["O", 0.0046, 0.7341, 0.5419], ["O", 0.0177, 0.1872, 0.7546], ["O", 0.1043, 0.0278, 0.8187], ["Pr", 0.7947, 0.6908, 0.8449], ["Hf", 0.6131, 0.8932, 0.755], ["Pr", 0.1747, 0.2138, 0.8025], ["O", 0.6793, 0.0714, 0.9448], ["O", 0.5466, 0.4401, 0.4767], ["O", 0.632, 0.0897, 0.4527], ["O", 0.6555, 0.822, 0.8814], ["O", 0.3619, 0.388, 0.9847], ["O", 0.8197, 0.2546, 0.4736], ["O", 0.742, 0.3534, 0.5486], ["Hf", 0.8943, 0.5336, 0.9289], ["O", 0.1912, 0.3201, 0.5519], ["Pr", 0.1115, 0.8742, 0.7113], ["O", 0.4873, 0.8013, 0.9615], ["Pr", 0.4295, 0.7773, 0.6864], ["O", 0.8649, 0.902, 0.9595], ["Pr", 0.8225, 0.9587, 0.9021], ["Pr", 0.06, 0.9187, 0.5185], ["Pr", 0.6327, 0.1987, 0.7455], ["Pr", 0.8243, 0.3718, 0.6584], ["O", 0.4499, 0.2489, 0.5381], ["O", 0.7224, 0.1118, 0.623], ["Pr", 0.348, 0.9957, 0.7625], ["O", 0.8102, 0.6594, 0.4908], ["O", 0.0208, 0.321, 0.8236], ["O", 0.9313, 0.9604, 0.4671], ["O", 0.3841, 0.1795, 0.793], ["Hf", 0.0632, 0.8482, 0.8178], ["O", 0.9844, 0.0831, 0.8977], ["O", 0.4699, 0.2056, 0.9559], ["O", 0.5195, 0.6385, 0.6482], ["O", 0.2628, 0.4688, 0.9004], ["Pr", 0.8903, 0.6812, 0.7481], ["O", 0.7774, 0.2312, 0.792]]}, "structure_after_r2scan": {"lattice_angstrom": [[11.782, 0.0, 0.0], [0.0, 11.782, 0.0], [0.0, 0.0, 34.434]], "sites_fractional": [["Ga", 0.9984, 0.0235, 0.4264], ["In", 0.2356, 0.2159, 0.4208], ["Ga", 0.0223, 0.4911, 0.4306], ["In", 0.2173, 0.7456, 0.4307], ["Ga", 0.5385, 0.9803, 0.4262], ["In", 0.7209, 0.2118, 0.422], ["Ga", 0.5316, 0.5217, 0.4317], ["In", 0.7467, 0.7078, 0.438], ["As", 0.1146, 0.3634, 0.3828], ["As", 0.4005, 0.1109, 0.3867], ["As", 0.1057, 0.8806, 0.3856], ["As", 0.3804, 0.6283, 0.3918], ["As", 0.6129, 0.3757, 0.3859], ["As", 0.8807, 0.1259, 0.3799], ["As", 0.6409, 0.8521, 0.3855], ["As", 0.8909, 0.6132, 0.3897], ["Ga", 0.997, 0.2501, 0.3399], ["In", 0.2511, 0.9979, 0.3431], ["Ga", 0.9975, 0.7486, 0.3434], ["In", 0.2521, 0.5022, 0.3446], ["Ga", 0.4965, 0.2494, 0.3423], ["In", 0.7482, 0.9939, 0.3408], ["Ga", 0.4989, 0.7461, 0.3449], ["In", 0.7519, 0.499, 0.343], ["As", 0.1151, 0.125, 0.2994], ["As", 0.385, 0.375, 0.2994], ["As", 0.1151, 0.625, 0.2994], ["As", 0.385, 0.875, 0.2994], ["As", 0.6151, 0.125, 0.2994], ["As", 0.885, 0.375, 0.2994], ["As", 0.6151, 0.625, 0.2994], ["As", 0.885, 0.875, 0.2994], ["Ga", 0.0, 0.0, 0.2566], ["In", 0.25, 0.25, 0.2566], ["Ga", 0.0, 0.5, 0.2566], ["In", 0.25, 0.75, 0.2566], ["Ga", 0.5, 0.0, 0.2566], ["In", 0.75, 0.25, 0.2566], ["Ga", 0.5, 0.5, 0.2566], ["In", 0.75, 0.75, 0.2566], ["As", 0.1151, 0.375, 0.2138], ["As", 0.385, 0.125, 0.2138], ["As", 0.1151, 0.875, 0.2138], ["As", 0.385, 0.625, 0.2138], ["As", 0.6151, 0.375, 0.2138], ["As", 0.885, 0.125, 0.2138], ["As", 0.6151, 0.875, 0.2138], ["As", 0.885, 0.625, 0.2138], ["Ga", 0.0, 0.25, 0.1711], ["In", 0.25, 0.0, 0.1711], ["Ga", 0.0, 0.75, 0.1711], ["In", 0.25, 0.5, 0.1711], ["Ga", 0.5, 0.25, 0.1711], ["In", 0.75, 0.0, 0.1711], ["Ga", 0.5, 0.75, 0.1711], ["In", 0.75, 0.5, 0.1711], ["As", 0.1151, 0.125, 0.1283], ["As", 0.385, 0.375, 0.1283], ["As", 0.1151, 0.625, 0.1283], ["As", 0.385, 0.875, 0.1283], ["As", 0.6151, 0.125, 0.1283], ["As", 0.885, 0.375, 0.1283], ["As", 0.6151, 0.625, 0.1283], ["As", 0.885, 0.875, 0.1283], ["Ga", 0.9935, 0.0037, 0.0814], ["In", 0.2432, 0.2553, 0.0859], ["Ga", 0.9961, 0.5026, 0.0859], ["In", 0.2392, 0.7641, 0.0839], ["Ga", 0.4989, 0.0022, 0.0867], ["In", 0.7544, 0.2451, 0.0833], ["Ga", 0.5003, 0.4991, 0.0873], ["In", 0.7558, 0.7509, 0.0835], ["As", 0.1161, 0.3903, 0.0429], ["As", 0.366, 0.1151, 0.0439], ["As", 0.0993, 0.8751, 0.0349], ["As", 0.3964, 0.6407, 0.0506], ["As", 0.5995, 0.361, 0.0433], ["As", 0.895, 0.143, 0.0338], ["As", 0.629, 0.8974, 0.0444], ["As", 0.8938, 0.6213, 0.0387], ["Ga", 0.0235, 0.282, 0.9902], ["In", 0.1998, 0.0433, 0.9968], ["Ga", 0.0506, 0.6964, 0.991], ["In", 0.2672, 0.5193, 0.0087], ["Ga", 0.442, 0.2678, 0.0047], ["In", 0.7629, 0.0039, 0.9931], ["Ga", 0.5265, 0.7496, 0.0099], ["In", 0.7238, 0.5072, 0.0075], ["O", 0.5009, 0.016, 0.7202], ["O", 0.4248, 0.8101, 0.7566], ["O", 0.2517, 0.3083, 0.4712], ["O", 0.7371, 0.8569, 0.64], ["O", 0.1747, 0.7904, 0.4882], ["Pr", 0.634, 0.2763, 0.9313], ["O", 0.9655, 0.3642, 0.949], ["O", 0.0088, 0.6391, 0.9438], ["O", 0.6294, 0.3915, 0.6303], ["O", 0.7564, 0.5435, 0.7011], ["O", 0.7249, 0.9975, 0.7428], ["Pr", 0.0687, 0.2554, 0.4988], ["Pr", 0.601, 0.9276, 0.5936], ["O", 0.8151, 0.6573, 0.595], ["O", 0.5403, 0.3625, 0.7802], ["Pr", 0.1439, 0.3898, 0.615], ["O", 0.983, 0.2739, 0.6276], ["Pr", 0.4418, 0.1416, 0.8453], ["O", 0.4168, 0.532, 0.7243], ["Pr", 0.1271, 0.6103, 0.5107], ["O", 0.753, 0.2551, 0.881], ["O", 0.8858, 0.9078, 0.8383], ["O", 0.9877, 0.442, 0.4815], ["O", 0.4286, 0.8927, 0.5482], ["Pr", 0.8843, 0.3532, 0.7587], ["Pr", 0.1486, 0.0163, 0.889], ["Pr", 0.2843, 0.2941, 0.9272], ["Pr", 0.7652, 0.4176, 0.4964], ["O", 0.4318, 0.1128, 0.6032], ["O", 0.9205, 0.4877, 0.8754], ["O", 0.9717, 0.717, 0.6871], ["O", 0.7638, 0.5199, 0.7918], ["Pr", 0.4643, 0.9872, 0.941], ["Pr", 0.7891, 0.0857, 0.5098], ["O", 0.1257, 0.8287, 0.8693], ["O", 0.9599, 0.6931, 0.8146], ["O", 0.2231, 0.6142, 0.8375], ["O", 0.618, 0.0628, 0.5431], ["O", 0.4758, 0.2642, 0.6956], ["O", 0.2657, 0.0768, 0.5423], ["Pr", 0.9414, 0.2729, 0.8862], ["Pr", 0.9862, 0.7336, 0.6153], ["O", 0.2473, 0.1851, 0.8686], ["O", 0.2145, 0.4132, 0.7863], ["O", 0.9833, 0.0277, 0.6691], ["O", 0.2445, 0.1659, 0.7253], ["O", 0.3484, 0.3609, 0.6056], ["O", 0.1811, 0.8351, 0.7773], ["O", 0.4386, 0.9015, 0.6362], ["Pr", 0.0974, 0.5425, 0.6961], ["O", 0.8359, 0.8968, 0.542], ["Pr", 0.0189, 0.0926, 0.6031], ["Pr", 0.6858, 0.6669, 0.6524], ["O", 0.954, 0.8727, 0.7598], ["O", 0.4179, 0.9719, 0.8773], ["O", 0.5181, 0.9816, 0.7998], ["Pr", 0.2158, 0.6709, 0.9054], ["O", 0.63, 0.76, 0.5479], ["O", 0.2204, 0.6977, 0.707], ["Hf", 0.3115, 0.2131, 0.5765], ["O", 0.1073, 0.1186, 0.4487], ["Pr", 0.2885, 0.6595, 0.7725], ["Pr", 0.6722, 0.3757, 0.8319], ["Pr", 0.6058, 0.2357, 0.5861], ["O", 0.7654, 0.2365, 0.7049], ["O", 0.7936, 0.6612, 0.9109], ["Pr", 0.0608, 0.5143, 0.8217], ["Pr", 0.3535, 0.3436, 0.7449], ["Pr", 0.4943, 0.8122, 0.8402], ["O", 0.003, 0.5413, 0.7566], ["O", 0.504, 0.3125, 0.8776], ["O", 0.6141, 0.5464, 0.865], ["O", 0.9729, 0.3782, 0.6995], ["O", 0.1415, 0.1964, 0.9688], ["Pr", 0.2932, 0.941, 0.5921], ["Pr", 0.0784, 0.2088, 0.693], ["Pr", 0.4528, 0.4409, 0.6561], ["Pr", 0.5857, 0.5802, 0.7568], ["O", 0.2719, 0.941, 0.6964], ["O", 0.4122, 0.6783, 0.8906], ["Hf", 0.7975, 0.7327, 0.5428], ["O", 0.2047, 0.1445, 0.6216], ["O", 0.621, 0.6383, 0.9912], ["Pr", 0.4492, 0.0563, 0.5101], ["Pr", 0.5983, 0.6662, 0.9236], ["O", 0.6616, 0.7656, 0.7904], ["Pr", 0.4717, 0.742, 0.5067], ["O", 0.5819, 0.6591, 0.451], ["O", 0.0932, 0.8995, 0.5905], ["O", 0.2659, 0.9949, 0.9447], ["O", 0.4611, 0.9059, 0.4648], ["O", 0.0851, 0.5712, 0.625], ["Pr", 0.3781, 0.4073, 0.5067], ["Pr", 0.3829, 0.0985, 0.6716], ["Pr", 0.4079, 0.5065, 0.8558], ["O", 0.1315, 0.5944, 0.4443], ["Pr", 0.8759, 0.0476, 0.787], ["O", 0.3283, 0.5963, 0.5172], ["O", 0.2004, 0.6586, 0.9793], ["O", 0.6085, 0.7609, 0.7114], ["O", 0.4551, 0.6261, 0.8053], ["Pr", 0.7856, 0.015, 0.6751], ["O", 0.9794, 0.1095, 0.5364], ["O", 0.2166, 0.3865, 0.679], ["O", 0.7367, 0.4532, 0.9493], ["O", 0.9891, 0.718, 0.5428], ["O", 0.9963, 0.181, 0.7543], ["O", 0.0884, 0.0244, 0.8177], ["Pr", 0.7761, 0.6783, 0.8441], ["Hf", 0.5923, 0.8873, 0.7531], ["Pr", 0.1516, 0.2112, 0.8004], ["O", 0.6684, 0.0743, 0.9431], ["O", 0.5532, 0.4378, 0.477], ["O", 0.6255, 0.0886, 0.4535], ["O", 0.6479, 0.8189, 0.8798], ["O", 0.3582, 0.3858, 0.9842], ["O", 0.8245, 0.2505, 0.469], ["O", 0.7451, 0.2967, 0.544], ["Hf", 0.8863, 0.5323, 0.9282], ["O", 0.1824, 0.3196, 0.551], ["Pr", 0.0945, 0.8617, 0.7116], ["O", 0.4901, 0.8091, 0.9626], ["Pr", 0.407, 0.7696, 0.686], ["O", 0.8514, 0.8974, 0.9587], ["Pr", 0.8068, 0.9592, 0.9007], ["Pr", 0.0342, 0.9065, 0.5196], ["Pr", 0.6112, 0.1883, 0.743], ["Pr", 0.8092, 0.365, 0.6591], ["O", 0.4429, 0.2491, 0.5387], ["O", 0.701, 0.0995, 0.6233], ["Pr", 0.3263, 0.9884, 0.7609], ["O", 0.7934, 0.6417, 0.4932], ["O", 0.9974, 0.3198, 0.8226], ["O", 0.917, 0.9678, 0.4671], ["O", 0.3544, 0.1749, 0.7904], ["Hf", 0.0438, 0.8475, 0.8173], ["O", 0.968, 0.0847, 0.8983], ["O", 0.456, 0.2002, 0.955], ["O", 0.4971, 0.6318, 0.6467], ["O", 0.2605, 0.4706, 0.9035], ["Pr", 0.8698, 0.6793, 0.7478], ["O", 0.7551, 0.2224, 0.7911]]}, "definitions": "The barrier for holes is the channel's valence edge less the insulator's, and that for electrons is the insulator's conduction edge less the channel's. By our own rule, the glass's valence edge passes over one filled level for every 20 anions, which in oxides usually puts it 0.2 to 0.7 eV under the highest, and with nitrogen can put it further. Its conduction edge passes over up to as many empty levels that are spread over fewer than ten atoms.", "run_times": ["r²SCAN and HSE06 on the channel's crystal in our DFT code (8 atoms): 279 s on 16 vCPUs (AMD EPYC).", "melt, quench and vibrations of the glass with PET-MAD, 6 runs (97 atoms): 2,466 to 2,612 s each on 4 vCPUs (AMD EPYC).", "r²SCAN relaxation of the glass in our DFT code, 6 runs (97 atoms): 261 to 1,078 s each on 16 vCPUs (AMD EPYC, Intel Xeon).", "levels of the glass in our DFT code, once with HSE06 and twice with dielectric-dependent PBE0, 6 runs (97 atoms): 232 to 570 s each on 16 vCPUs (AMD EPYC, Intel Xeon).", "melt and quench of the insulator on the channel with PET-MAD, 10 runs (230 atoms): 628 to 1,775 s each on 16 vCPUs (AMD EPYC, Intel Xeon).", "r²SCAN relaxation of the stack in our DFT code, 10 runs (230 atoms): 394 to 1,621 s each on 16 vCPUs (AMD EPYC, Intel Xeon)."]}